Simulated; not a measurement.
{"formula": "Co6CuGa5", "space_group": "Immm", "property": "altermagnetism and spin splitting", "method": {"name": "r²SCAN", "program": "dft", "known_error": "Its classing of a given order agreed with a second analysis for all 137 antiferromagnets in our tests, so it is as sure as the calculated order and structure."}, "notes": ["The remaining notes are on the crystal's structure and ground state.", "r²SCAN puts the magnetic metals Cr, Fe and Co too low in energy beside many of their compounds, so one that has been made can seem unstable, most of all where that element is among its competing phases.", "r²SCAN can give a metal moments that are too large, or that the real one lacks, and can choose the wrong order."], "values": {"is_altermagnet": false, "largest_spin_moment_within_a_sphere_μB": 1.11, "best_other_order_less_best_altermagnet_meV_per_magnetic_atom": -49}, "structure": {"cell": {"a": 3.958, "b": 5.92, "c": 11.909}, "sites": [["Co", "4g", 0, 0.2554, 0], ["Co", "8l", 0, 0.2474, 0.3321], ["Cu", "2b", 0, 0.5, 0.5], ["Ga", "2c", 0.5, 0.5, 0], ["Ga", "4i", 0, 0, 0.1609], ["Ga", "4j", 0.5, 0, 0.3314]], "relaxed_in": "r²SCAN", "starting_structure": "a calculated one from the Alexandria database"}, "ground_state": {"method": "r²SCAN", "program": "dft", "energy_above_hull_meV_per_atom": 41, "magnetic_order": "antiferromagnetic"}, "notes_on_the_results": {"notes": ["In the calculated order, spins are opposed in all of the Co2–Co2 pairs at 2.78 Å and in all of the Co1–Co2 pairs at 2.81 Å. An element's sites are numbered as they come in the structure. The real crystal's pattern can be another.", "It isn't an altermagnet, since a translation takes one spin's atoms to the other's, which makes the two spins' bands the same at every k-point. Of the orders that were searched, the best altermagnet lies 49 meV per Co higher. That compares the best order of each sort on the structure and k-points of the search's rougher runs, and so leaves out what each gains by relaxing."]}}